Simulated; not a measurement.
{"formula": "Pr2AuP3", "space_group": "Pnma", "property": "surface energy and work function", "of": {"face": "(0 0 1)", "termination": "Pr, with 2 P at 1.19 Å beneath it as cut"}, "method": {"name": "r²SCAN on a slab", "program": "our DFT code", "known_error": "In our r²SCAN tests, work functions were 0.2 eV too low on average and up to 0.7 (37 faces of 16 crystals), and five elements' mean surface energies within 21% of measurement; compounds' are untested."}, "notes": ["The surface stress is rough: in our test on one face of a metal, it went from 0.8 to 1.9 N/m with the mesh and the thickness.", "The cut breaks 18.3 Pr–P (2.96 to 3.02 Å) and 6.1 Pr–Au (3.27 Å) bonds per nm², for the two new faces together.", "The slab is bare and stoichiometric. A learned potential (PET-OMat) chose its cut and starting positions, from which r²SCAN relaxed it. A reconstruction may have been missed, and no other thickness was tried.", "The values leave out spin–orbit coupling.", "The remaining notes are on the crystal's structure and ground state.", "Pr is calculated as trivalent, with its 4f electrons held in the core, so their moment and levels are left out. Its PAW file is pslibrary's, regenerated with an added f projector that was set by agreement with VASP.", "The ground state's values with spin–orbit coupling are our DFT code's without it, plus the changes that VASP finds in r²SCAN, since our DFT code can't add it with our PAW files that hold 4f electrons in the core."], "structure": {"cell": {"a": 7.793, "b": 4.217, "c": 16.391}, "sites": [["Pr", "4c", 0.0917, 0.25, 0.2064], ["Pr", "4c", 0.2356, 0.25, 0.4791], ["Au", "4c", -0.0034, 0.25, 0.6433], ["P", "4c", 0.036, 0.25, 0.9048], ["P", "4c", 0.2031, 0.25, 0.7975], ["P", "4c", 0.3857, 0.25, 0.0918]], "relaxed_in": "r²SCAN", "starting_structure": "a measured one from the Crystallography Open Database", "slab": {"atoms": 24, "thickness_A": 16.4, "surface_cell": {"a": 4.22, "b": 7.79, "gamma": 90.0}}}, "values": {"surface_energy_J_per_m2": 1.07, "work_function_eV": 3.01, "tensile_surface_stress_averaged_over_directions_N_per_m": -0.4, "outer_atoms_move_out_from_slab_middle_A": {"Pr": -0.81}}, "ground_state": {"method": "r²SCAN", "program": "our DFT code", "energy_above_hull_meV_per_atom": 40, "magnetic_order_without_4f_moments": "none"}, "notes_on_the_results": {"notes": ["Another cut of this face gives 0.96 J/m²."]}, "run_times": {"this_property": ["The learned potential PET-OMat, first guess at the structure, which DFT may not use (24 atoms): 12 s on 4 vCPUs (AMD EPYC).", "The learned potential PET-OMat, screening and relaxations of candidate slabs, 5 runs: from 59 s (at most 112 atoms, 1 face) to 6.9 min (at most 112 atoms, 13 faces) on 16 vCPUs, summing to 13 min.", "Our DFT code, r²SCAN relaxation in a fixed cell, 5 runs (cell with vacuum): from 43 s (24 atoms, 45 k-points, 8 steps) to 3.3 min (48 atoms, 27 k-points, 7 steps) on 16 vCPUs (Intel Xeon), summing to 7.5 min.", "Our DFT code, r²SCAN single point, 8 runs: from 32 s (24 atoms, 91 k-points, cell with vacuum) to 1.8 min (48 atoms, 52 k-points, cell with vacuum) on 16 vCPUs (Intel Xeon), summing to 8.6 min.", "Together these used 7.7 vCPU-hours.", "These runs were for 5 cuts of its faces together."]}}